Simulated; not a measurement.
{"formula": "Fe3Rh4In", "space_group": "P4/mmm", "property": "optical response and colour of a metal", "method": {"name": "r²SCAN", "program": "dft", "known_error": "In our tests on 21 metals, its reflectance near 633 nm missed the measured one by 4 percentage points in the median, but by 19 to 28 in copper, TiN and AuAl₂, and in an earlier test by 38 in VN."}, "notes": ["The spectrum is that of independent particles, without local fields or spin–orbit coupling. The free electrons' damping isn't calculated, but taken as 0.1 eV. The transitions between bands are smeared by 0.1 eV, and their lifetimes, which would smooth peaks and dips, are left out.", "A reflectance is a flat surface's at normal incidence, and the colour is that of its mirror reflection in daylight. They and ε are means over polarisations. The film is free-standing and has that mean ε, and the sunlight is AM1.5G. The sphere is far smaller than the wavelength, and a value for a range is a mean over photon energy.", "These are the figures of the magnetic order that is given, and can change much with that order. The plasma energy and colour can be far off if the moments are false.", "The lowest plasmon is taken as the first energy at which ε₁ rises through zero with an ε₂ under 2, or under 5 if that zero is sharp.", "The remaining notes are on the crystal's structure and ground state.", "r²SCAN puts the magnetic metals Cr, Fe and Co too low in energy beside many of their compounds, so one that has been made can seem unstable, most of all where that element is among its competing phases.", "r²SCAN can give a metal moments that are too large, or that the real one lacks, and can choose the wrong order."], "caution": "The crystal's structure or ground state is in some doubt; see the notes after the results.", "structure": {"cell": {"a": 4.309, "c": 6.122}, "sites": [["Fe", "1a", 0, 0, 0], ["Fe", "1b", 0, 0, 0.5], ["Fe", "1c", 0.5, 0.5, 0], ["Rh", "4i", 0, 0.5, 0.2354], ["In", "1d", 0.5, 0.5, 0.5]], "relaxed_in": "r²SCAN", "starting_structure": "a calculated one from the Alexandria database"}, "values": {"unscreened_plasma_energy_of_free_electrons_eV": 4.39, "polarisation_of_plasmon_and_onset": "none, as they are those of the mean ε", "lowest_plasmon_eV": null, "interband_onset_eV": null, "reflectance_percent": {"450 nm": 59, "550 nm": 56, "633 nm": 56, "650 nm": 55}, "permittivity_at_633_nm": {"ε1": 6.5, "ε2": 28}, "interband_ε2": {"0.5 eV": 30, "0.75 eV": 24, "1 eV": 22, "1.25 eV": 25, "1.5 eV": 33, "2 eV": 28, "3 eV": 20, "5 eV": 5.6}, "colour_CIELAB": {"L*": 80, "a*": 1, "b*": -2, "C*": 2}, "sunlight_absorbed_by_an_opaque_piece_percent": 42, "daylight_through_a_10_nm_film_percent": 16, "width_of_hyperbolic_range_eV": 0.0, "absorption_of_a_small_sphere_in_water_um2_per_um3": {"400 to 700 nm": 10, "700 to 1350 nm": 4.1}, "mean_interband_ε2_from_800_to_2500_nm": 26}, "ground_state": {"method": "r²SCAN", "program": "dft", "energy_above_hull_meV_per_atom": 18, "magnetic_order": "ferromagnetic"}, "notes_on_the_results": {"notes": ["The free electrons' plasma energy is 4.39 eV (4.3 across c and 4.5 along c). The mean ε₁ first rises through zero at 0.87 eV, but with an ε₂ of 25 that is too damped to count as a plasmon. The mean ε has no plasmon up to 24 eV.", "Up to 8 eV, the mean ε₂ of the transitions between bands has a local peak of 33 at 1.5 eV. It is already over 1 at 0.3 eV, the lowest energy that is looked at, so no onset is given.", "The absorption of a small sphere of it in water has no strong, clear peak between 0.5 and 5 eV, but rises to 95 μm² per μm³ by 5 eV. The sphere's plasmon needs ε₁ near −3.5 and a small ε₂.", "From 2.44 eV to 2.63 eV, ε₁ is negative for one polarisation and positive for another, and that is the widest of several such stretches. But to count as hyperbolic it has to be larger in size than ε₂ in both, and no such range is 0.05 eV wide. Within that stretch it comes nearest at 2.56 eV, where ε is −1.6 + 26i across c and 1.5 + 25i along c.", "The remaining notes are on the crystal's structure and ground state.", "The ground state leaves out spin–orbit coupling, which is strong on Rh, and can change or remove the moments, and with them the order and any gap."]}, "run_times": {"this_property": ["r²SCAN single point with independent-particle optics (8 atoms, 768 k-points, 384-point k-mesh for the optics, 145 bands, k·p interpolation between the k-points, spin-polarised): 2.8 min on 4 vCPUs (AMD EPYC)."]}}